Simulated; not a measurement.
{"formula": "Y3AlO6", "space_group": "R-3", "property": "dielectric response", "method": {"name": "r²SCAN perturbation theory, at 0 K", "program": "dft", "known_error": "In our tests against measurements, in r²SCAN, electronic permittivities of main-group and closed-shell compounds were typically 4% too high (65 crystals), and static ones under 20 were 4% off (85, mostly measured at room temperature)."}, "notes": ["The indices and the reflectance, at normal incidence, hold well below the gap and above the vibrations, and the polarisability is by Clausius and Mossotti's relation. A single permittivity is a mean over directions, and the single index and the reflectance follow from the mean electronic permittivity. The principal indices are listed lowest first, and the birefringence is their spread.", "Tensors have x along a and y in the plane of a and b, and a Born tensor is that of the atom at its site's listed position, with a row for each direction of the field. An element's sites are numbered in the structure's order.", "The listed frequencies are harmonic, at Γ and transverse, with each degenerate set given once. Stability away from Γ wasn't calculated.", "The remaining notes are on the crystal's structure and ground state.", "The gap in r²SCAN is typically 20 to 30% too narrow, by our tests."], "values": {"static_permittivity": 12.1, "electronic_permittivity": 3.67, "ionic_permittivity": 8.47, "refractive_index": 1.92, "principal_refractive_indices": [1.907, 1.921, 1.921], "birefringence": 0.013, "reflectance_below_the_gap": 0.099, "electronic_polarisability_Å3_per_formula_unit": 14.7, "static_permittivity_tensor": [[12.3, 0, 0], [0, 12.3, 0], [0, 0, 11.8]], "electronic_permittivity_tensor": [[3.69, 0, 0], [0, 3.69, 0], [0, 0, 3.64]], "born_charges_e": [{"site": "Y", "mean": 3.6, "tensor": [[3.82, 0.09, 0.05], [0.07, 3.48, 0.12], [0.1, -0.13, 3.51]]}, {"site": "Al1", "mean": 3.09, "tensor": [[2.95, -0.03, 0], [0.03, 2.95, 0], [0, 0, 3.37]]}, {"site": "Al2", "mean": 3.2, "tensor": [[3.45, 0.11, 0], [-0.11, 3.45, 0], [0, 0, 2.69]]}, {"site": "O1", "mean": -2.34, "tensor": [[-2.59, 0.03, -0.06], [0.01, -2.59, 0.15], [-0.11, 0.17, -1.85]]}, {"site": "O2", "mean": -2.3, "tensor": [[-2.14, -0.12, -0.01], [-0.07, -2.11, 0.21], [0.04, 0.22, -2.67]]}], "infrared_active_frequencies_cm-1": [121, 136, 196, 215, 277, 294, 299, 314, 348, 380, 388, 412, 413, 426, 439, 459, 494, 534, 590, 617], "permittivity_that_each_adds": [0.01, 0.06, 0.0, 0.19, 0.08, 0.92, 2.05, 0.43, 1.6, 0.66, 0.09, 0.69, 0.07, 0.04, 0.62, 0.84, 0.05, 0.03, 0.01, 0.01], "other_optical_frequencies_cm-1": [153, 171, 182, 209, 255, 267, 284, 314, 317, 399, 400, 420, 434, 439, 499, 577, 624, 637], "highest_polar_longitudinal_frequency_cm-1": 678}, "structure": {"cell": {"a": 9.245, "c": 10.577}, "sites": [["Y", "18f", 0.0419, 0.2681, 0.2024], ["Al", "3a", 0, 0, 0], ["Al", "3b", 0, 0, 0.5], ["O", "18f", 0.0273, 0.1809, 0.8911], ["O", "18f", 0.0284, 0.1955, 0.4033]], "relaxed_in": "r²SCAN", "starting_structure": "a calculated one from the Materials Project"}, "ground_state": {"method": "r²SCAN", "program": "dft", "energy_above_hull_meV_per_atom": 59, "magnetic_order": "none"}, "notes_on_the_results": {"notes": ["Of the 8.47 that the ions add to the mean permittivity, 2.05 comes from the vibration at 299 cm⁻¹ (kinetic energy 60% O, 27% Y and 13% Al), 1.60 from that at 348 cm⁻¹ (83% O) and 0.92 from that at 294 cm⁻¹ (55% O and 44% Y). The lowest vibration that adds 0.1 or more is at 215 cm⁻¹ (73% Y and 18% O), and adds 0.19. The polar vibrations' mean frequency, weighted by what each adds and taken over inverse squares, is 337 cm⁻¹. That leaves out those under 215 cm⁻¹, which together add only 0.08.", "The lowest optical vibration's kinetic energy is 83% Y and 14% O, and the highest one's 98% O.", "The structure's symmetry forbids piezoelectricity.", "The remaining notes are on the crystal's structure and ground state.", "Another structure of this formula, one from the Materials Project in space group Cmc2_1, lies 43 meV per atom below the crystal."]}, "run_times": {"this_property": ["r²SCAN DFPT Γ-point phonons, permittivity and Born charges with their ground state (20 atoms, 54 k-points): 6.5 min on 16 vCPUs (Intel Xeon)."]}}